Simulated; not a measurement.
{"material": "Pd(111) on MoC(10−10) (tungsten carbide structure)", "family": "metal films on conducting carbides and nitrides", "design": {"metal": "Pd(111)", "substrate": "MoC(10-10)"}, "interface": "Pd(111) on MoC(10−10) (tungsten carbide structure)", "metal_structure": "fcc", "model": "A clean film on a clean face, at 0 K. It is strained to a common cell with at least six of its atoms to a layer, and never to a smaller one or a multiple of that, even where the two lattices match, so it usually meets the face at many different sites. The work of adhesion is the work to part them, or twice the metal's surface energy if that is less. The contact angle follows from it by the Young–Dupré equation.", "method": "r²SCAN+rVV10 with PAW at 450 eV, in the DFT code. The learned potential PET-MAD searched for the face's reconstruction and the film's placing, and DFT relaxed the lowest that it found, with the ceramic's lower half held and the film's outer layers rigid. There is no dipole correction. Each material's crystal and surface energy, and an insulator's band edges, were calculated once beforehand, and aren't among this design's timed runs.", "check_against_measurements": {"summary": "The work of adhesion was compared with published wetting, mostly read at second hand (Samsonov 1980, Xiao 1996, Nicholas 1998, Frage 2002, and others). Nearly all is of liquid drops, whose works were divided by 0.78, the median ratio of the liquids' measured tensions to the calculated surface energies. Only six pairs on these crystals were scored, too few for a verdict. Changes between Ag, Cu, Co and Ni on TiN were 0.89 J/m² off, against 1.68 for predicting none. The one change of substrate was 2.7 J/m² off, against a single doubtful angle for Co on ZrN, so the least change is supported only for a change of metal. On TiN and TiC, Ag, Cu, Co and Sn came out 0.5 to 1.2 J/m² too high. Pairs that reacted in the laboratory or were disputed were left out, though some are allowed here, such as Co on TiC. The angle was not scored, and the height is unchecked. Those six are all on the rock salt structure. Two that were found later, Cu on Mo₂C and Ag on Ti₂SnC, were missed by 0.1 and 0.2 J/m². The second was calculated to wet fully, so its value is just twice silver's surface energy. The other structures are unchecked, as are films of Sb, Bi and compounds.", "properties": {"work of adhesion": {"bar": "missed, with an error in a change of 1.30 J/m² where at most 0.45 was allowed, on 4 independent changes where 8 were needed", "least_change_taken_as_resolved": "1.5 J/m²"}}}, "work_of_adhesion_J_per_m2": 3.78, "work_to_part_J_per_m2": 4.57, "work_to_part_before_sides_relax_J_per_m2": 4.84, "work_to_part_by_PET_MAD_J_per_m2": 3.49, "given_back_as_sides_relax_J_per_m2": {"film": 0.08, "ceramic": 0.19}, "contact_angle_degrees": 0, "metal_surface_energy_J_per_m2": 1.89, "ceramic_surface_energy_mean_of_both_faces_J_per_m2": 3.73, "first_layer_above_highest_ceramic_atom_angstrom": 1.72, "first_layer_to_nearest_ceramic_atom": {"Pd–Mo": {"least_angstrom": 2.66, "mean_angstrom": 2.83, "film_atoms": 12, "film_atoms_near_the_least": 10, "near_means_within_angstrom": 0.35}, "Pd–C": {"least_angstrom": 1.97, "mean_angstrom": 2.13, "film_atoms": 12, "film_atoms_near_the_least": 10, "near_means_within_angstrom": 0.35}}, "in_the_top_angstrom_of_a_cell_of_the_bare_face": "1 C and 1 Mo", "area_angstrom2": 81.8, "film_principal_strains": [0.0647, -0.0237], "angle_as_laid_between_film_shortest_in_plane_bond_and_face_shortest_repeat_degrees": 14.5, "k_mesh": [3, 3, 1], "crystals": ["MoC is indexed in P-6m2, with a = 2.906 Å, c = 2.815 Å, as DFT relaxed it. It started from the Materials Project's entry mp-2305, which PET-MAD relaxed first."], "structure_relaxed_by_PET_MAD": {"cell_angstrom": [[-5.812, 5.63, 0.0], [-8.718, -5.63, 0.0], [0.0, 0.0, 27.85]], "elements": ["Mo", "Mo", "Mo", "Mo", "Mo", "Mo", "Mo", "Mo", "Mo", "Mo", "C", "C", "C", "C", "C", "C", "C", "C", "C", "C", "Mo", "Mo", "Mo", "Mo", "Mo", "Mo", "Mo", "Mo", "Mo", "Mo", "C", "C", "C", "C", "C", "C", "C", "C", "C", "C", "Mo", "Mo", "Mo", "Mo", "Mo", "Mo", "Mo", "Mo", "Mo", "Mo", "C", "C", "C", "C", "C", "C", "C", "C", "C", "C", "Mo", "Mo", "Mo", "Mo", "Mo", "Mo", "Mo", "Mo", "Mo", "Mo", "C", "C", "C", "C", "C", "C", "C", "C", "C", "C", "Pd", "Pd", "Pd", "Pd", "Pd", "Pd", "Pd", "Pd", "Pd", "Pd", "Pd", "Pd", "Pd", "Pd", "Pd", "Pd", "Pd", "Pd", "Pd", "Pd", "Pd", "Pd", "Pd", "Pd", "Pd", "Pd", "Pd", "Pd", "Pd", "Pd", "Pd", "Pd", "Pd", "Pd", "Pd", "Pd", "Pd", "Pd", "Pd", "Pd", "Pd", "Pd", "Pd", "Pd", "Pd", "Pd", "Pd", "Pd"], "positions_angstrom": [[-7.26, -1.406, 5.885], [-10.166, -1.406, 5.885], [-10.166, -4.221, 5.885], [-4.354, 1.409, 5.885], [-7.26, 1.409, 5.885], [-10.166, 1.409, 5.885], [-7.26, -4.221, 5.885], [-13.072, -1.406, 5.885], [-7.26, 4.224, 5.885], [-4.354, -1.406, 5.885], [-8.713, 0.001, 5.5], [-11.619, 0.001, 5.5], [-11.619, -2.814, 5.5], [-5.808, 2.816, 5.5], [-8.713, 2.816, 5.5], [-5.808, -2.814, 5.5], [-8.713, -2.814, 5.5], [-14.525, 0.001, 5.5], [-2.902, 0.001, 5.5], [-5.808, 0.001, 5.5], [-5.812, -2.815, 8.004], [-8.718, -2.815, 8.004], [-5.812, 5.629, 8.004], [-2.906, -0.0, 8.004], [-5.812, -0.0, 8.004], [-8.718, -0.0, 8.004], [-11.624, -0.0, 8.004], [-2.906, 2.814, 8.004], [-5.812, 2.814, 8.004], [-8.718, 2.814, 8.004], [-7.265, -1.408, 8.832], [-10.171, -1.408, 8.832], [-1.453, 1.407, 8.832], [-4.359, 1.407, 8.832], [-7.265, 1.407, 8.832], [-10.171, 1.407, 8.832], [-7.265, -4.222, 8.832], [-4.359, 4.222, 8.832], [-7.265, 4.222, 8.832], [-4.359, -1.408, 8.832], [-7.268, -2.817, 10.524], [-10.17, -2.815, 10.519], [-1.453, -0.001, 10.51], [-4.36, 0.002, 10.498], [-7.269, -0.003, 10.502], [-10.174, 0.0, 10.52], [-13.075, 0.002, 10.522], [-4.357, 2.816, 10.498], [-7.267, 2.811, 10.497], [-4.362, -2.815, 10.512], [-8.728, -1.419, 11.362], [-11.617, -1.406, 11.359], [-2.899, 1.411, 11.343], [-5.813, 1.4, 11.312], [-8.729, 1.393, 11.347], [-11.624, 1.402, 11.376], [-8.721, -4.225, 11.374], [-5.81, 4.211, 11.321], [-2.908, -1.414, 11.325], [-5.816, -1.406, 11.329], [-5.809, -2.813, 13.042], [-8.734, -2.83, 13.083], [-8.726, -5.637, 13.035], [-2.909, -0.009, 13.027], [-5.819, -0.005, 13.013], [-8.71, -0.001, 13.039], [-11.616, 0.008, 13.08], [-11.636, -2.821, 13.032], [-5.807, 2.815, 13.002], [-8.718, 2.815, 13.03], [-7.284, -1.431, 13.69], [-10.179, -1.411, 13.831], [-10.214, -4.26, 13.897], [-4.369, 1.41, 13.668], [-7.26, 1.396, 13.67], [-10.142, 1.433, 13.909], [-7.27, -4.23, 13.854], [-13.068, -1.396, 13.68], [-7.257, 4.192, 13.719], [-4.368, -1.39, 13.74], [-9.884, -0.076, 15.554], [-7.127, 0.946, 15.615], [-4.538, 1.852, 15.611], [-10.477, -2.745, 15.553], [-7.723, -1.754, 15.627], [-5.054, -0.968, 15.625], [-2.492, 0.159, 15.687], [-8.556, -4.612, 15.597], [-11.802, 1.812, 15.601], [-9.153, 2.661, 15.683], [-6.6, 3.771, 15.603], [-12.645, -1.069, 15.618], [-11.465, 0.236, 17.869], [-8.786, 1.158, 17.891], [-6.12, 2.189, 17.884], [-12.159, -2.531, 17.884], [-9.475, -1.587, 17.86], [-6.78, -0.627, 17.894], [-4.16, 0.321, 17.91], [-10.186, -4.35, 17.898], [-7.543, -3.455, 17.888], [-4.92, -2.57, 17.9], [-8.098, 4.031, 17.877], [-14.138, -0.658, 17.888], [-13.053, 0.577, 20.103], [-10.389, 1.516, 20.103], [-7.725, 2.454, 20.103], [-5.061, 3.392, 20.103], [-11.115, -1.299, 20.103], [-8.452, -0.361, 20.103], [-5.788, 0.577, 20.103], [-3.124, 1.516, 20.103], [-9.178, -3.176, 20.103], [-6.514, -2.238, 20.103], [-3.85, -1.299, 20.103], [-1.187, -0.361, 20.103], [-9.985, -0.048, 22.35], [-7.321, 0.89, 22.35], [-4.658, 1.828, 22.35], [-10.712, -2.863, 22.35], [-8.048, -1.925, 22.35], [-5.384, -0.986, 22.35], [-2.72, -0.048, 22.35], [-8.774, -4.74, 22.35], [-11.922, 1.828, 22.35], [-9.259, 2.767, 22.35], [-6.595, 3.705, 22.35], [-12.649, -0.986, 22.35]]}, "structure_relaxed_by_DFT": {"cell_angstrom": [[-5.812, 5.63, 0.0], [-8.718, -5.63, 0.0], [0.0, 0.0, 27.85]], "elements": ["Mo", "Mo", "Mo", "Mo", "Mo", "Mo", "Mo", "Mo", "Mo", "Mo", "C", "C", "C", "C", "C", "C", "C", "C", "C", "C", "Mo", "Mo", "Mo", "Mo", "Mo", "Mo", "Mo", "Mo", "Mo", "Mo", "C", "C", "C", "C", "C", "C", "C", "C", "C", "C", "Mo", "Mo", "Mo", "Mo", "Mo", "Mo", "Mo", "Mo", "Mo", "Mo", "C", "C", "C", "C", "C", "C", "C", "C", "C", "C", "Mo", "Mo", "Mo", "Mo", "Mo", "Mo", "Mo", "Mo", "Mo", "Mo", "C", "C", "C", "C", "C", "C", "C", "C", "C", "C", "Pd", "Pd", "Pd", "Pd", "Pd", "Pd", "Pd", "Pd", "Pd", "Pd", "Pd", "Pd", "Pd", "Pd", "Pd", "Pd", "Pd", "Pd", "Pd", "Pd", "Pd", "Pd", "Pd", "Pd", "Pd", "Pd", "Pd", "Pd", "Pd", "Pd", "Pd", "Pd", "Pd", "Pd", "Pd", "Pd", "Pd", "Pd", "Pd", "Pd", "Pd", "Pd", "Pd", "Pd", "Pd", "Pd", "Pd", "Pd"], "positions_angstrom": [[-7.26, -1.406, 5.885], [-10.166, -1.406, 5.885], [-10.166, -4.221, 5.885], [-4.354, 1.409, 5.885], [-7.26, 1.409, 5.885], [-10.166, 1.409, 5.885], [-7.26, -4.221, 5.885], [-13.072, -1.406, 5.885], [-7.26, 4.224, 5.885], [-4.354, -1.406, 5.885], [-8.713, 0.001, 5.5], [-11.619, 0.001, 5.5], [-11.619, -2.814, 5.5], [-5.808, 2.816, 5.5], [-8.713, 2.816, 5.5], [-5.808, -2.814, 5.5], [-8.713, -2.814, 5.5], [-14.525, 0.001, 5.5], [-2.902, 0.001, 5.5], [-5.808, 0.001, 5.5], [-5.812, -2.815, 8.004], [-8.718, -2.815, 8.004], [-5.812, 5.629, 8.004], [-2.906, -0.0, 8.004], [-5.812, -0.0, 8.004], [-8.718, -0.0, 8.004], [-11.624, -0.0, 8.004], [-2.906, 2.814, 8.004], [-5.812, 2.814, 8.004], [-8.718, 2.814, 8.004], [-7.265, -1.408, 8.832], [-10.171, -1.408, 8.832], [-1.453, 1.407, 8.832], [-4.359, 1.407, 8.832], [-7.265, 1.407, 8.832], [-10.171, 1.407, 8.832], [-7.265, -4.222, 8.832], [-4.359, 4.222, 8.832], [-7.265, 4.222, 8.832], [-4.359, -1.408, 8.832], [-7.265, -2.816, 10.527], [-10.169, -2.813, 10.526], [-1.451, 0.003, 10.52], [-4.359, -0.002, 10.512], [-7.266, -0.001, 10.511], [-10.172, 0.0, 10.527], [-13.076, 0.003, 10.526], [-4.358, 2.817, 10.508], [-7.266, 2.817, 10.511], [-4.361, -2.817, 10.522], [-8.719, -1.41, 11.366], [-11.622, -1.401, 11.365], [-2.905, 1.413, 11.357], [-5.812, 1.408, 11.327], [-8.719, 1.406, 11.36], [-11.623, 1.412, 11.378], [-8.718, -4.222, 11.375], [-5.812, 4.223, 11.338], [-2.906, -1.406, 11.358], [-5.811, -1.405, 11.345], [-5.809, -2.81, 13.034], [-8.727, -2.816, 13.055], [-8.723, -5.631, 13.025], [-2.901, -0.001, 13.026], [-5.813, 0.003, 12.998], [-8.714, 0.003, 13.023], [-11.617, 0.004, 13.054], [-11.628, -2.814, 13.017], [-5.811, 2.818, 12.991], [-8.725, 2.821, 13.03], [-7.277, -1.42, 13.679], [-10.174, -1.406, 13.813], [-10.2, -4.239, 13.84], [-4.369, 1.424, 13.653], [-7.254, 1.398, 13.66], [-10.146, 1.426, 13.855], [-7.268, -4.224, 13.813], [-13.067, -1.392, 13.668], [-7.248, 4.202, 13.708], [-4.372, -1.382, 13.728], [-9.88, -0.045, 15.512], [-7.112, 0.978, 15.583], [-4.527, 1.857, 15.57], [-10.454, -2.748, 15.504], [-7.724, -1.73, 15.592], [-5.06, -0.956, 15.582], [-2.497, 0.153, 15.658], [-8.537, -4.623, 15.564], [-11.799, 1.841, 15.576], [-9.131, 2.693, 15.654], [-6.574, 3.794, 15.562], [-12.619, -1.064, 15.578], [-11.454, 0.254, 17.808], [-8.776, 1.166, 17.835], [-6.105, 2.2, 17.823], [-12.14, -2.529, 17.82], [-9.471, -1.568, 17.8], [-6.771, -0.624, 17.834], [-4.151, 0.322, 17.848], [-10.165, -4.334, 17.842], [-7.533, -3.445, 17.828], [-4.911, -2.556, 17.838], [-8.082, 4.038, 17.824], [-14.125, -0.651, 17.824], [-13.063, 0.561, 20.028], [-10.399, 1.499, 20.028], [-7.736, 2.438, 20.028], [-5.072, 3.376, 20.028], [-11.126, -1.316, 20.028], [-8.462, -0.377, 20.028], [-5.798, 0.561, 20.028], [-3.134, 1.499, 20.028], [-9.189, -3.192, 20.028], [-6.525, -2.254, 20.028], [-3.861, -1.316, 20.028], [-1.197, -0.377, 20.028], [-9.996, -0.065, 22.275], [-7.332, 0.874, 22.275], [-4.668, 1.812, 22.275], [-10.722, -2.88, 22.275], [-8.058, -1.941, 22.275], [-5.395, -1.003, 22.275], [-2.731, -0.065, 22.275], [-8.785, -4.756, 22.275], [-11.933, 1.812, 22.275], [-9.269, 2.75, 22.275], [-6.606, 3.689, 22.275], [-12.66, -1.003, 22.275]]}, "work_of_adhesion_is_capped": "The calculated work to part is larger than the metal's own work of cohesion, so the work of adhesion is the latter. The work to part is the interface's, and a margin of under about 0.1 J/m² doesn't settle which would break first.", "notes_on_the_results": {"warnings": ["The ceramic's top, from which the height is taken, is at its highest C, and 0.20 Å above the bare face's. Of the atoms in its outer 1 Å, 4 of 10 C have risen by 0.16 to 0.20 Å. The rest have kept their heights within 0.1 Å."]}, "run_times": ["search of a film's placings with PET-MAD (128 atoms): 77 s on 16 vCPUs (Intel Xeon).", "r²SCAN+rVV10 relaxation of a slab, 5 runs (48 to 128 atoms): 42 to 288 s each on 16 vCPUs (AMD EPYC)."]}